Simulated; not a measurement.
{"fragment": "CH3C(CH)O", "formula": "C3H4O", "face": "CoSi₂(111)", "about": "Part of a network of reactions for the thermal atomic layer deposition of CoSi2 on itself. The slab was cut from the crystal at rev-vdW-DF2's lattice (a = 5.349 Å), and is 10.7 Å thick, with its lowest 50% of atoms held and Si outermost. In rev-vdW-DF2 it had the lowest surface energy of 18 endings of 9 low-index faces that aren't polar, each in its smallest cell, at chemical potentials midway between those of the film's equilibria with its two neighbouring solids. In rev-vdW-DF2's tests of this slab with Cl, CO and an adatom, a finer k-mesh than the energies' moved an energy of adsorption by up to 0.02 eV (1.6%), a wider cell (where the site was the same) by 0.01 eV (1.2%), and more held layers by 0.09 eV (7.5%), where the percentages are of those energies' mean size.", "method": "Plane-wave PAW DFT. rev-vdW-DF2 made the structures and vibrations, from starts that learned potentials proposed, and r²SCAN+rVV10, optB88-vdW and RPBE are single points on those structures. optB88-vdW is close kin to rev-vdW-DF2, so their agreement shows little, and RPBE has no dispersion, so it binds large fragments too weakly. A star marks what is adsorbed. Each fragment is alone in its cell on a clean face, where a film that grows is crowded and rough. Energies are electronic, with no zero-point energy unless they say so. The slab is Co36Si72, with its lowest 54 atoms held, in a cell of 1.12 nm² by 27.5 Å, with a dipole correction. Its k-mesh is 2×2 shifted for structures and 3×3 shifted for energies, which are extrapolated from a Gaussian smearing of 0.2 eV. Each energy had a search for lower electronic states. rev-vdW-DF2's also tested for a magnet, and the other methods have spin only where it found one. Free molecules and solids were relaxed in rev-vdW-DF2 too, in cells and meshes of their own, and each method has one cutoff for them and the slab. Atoms count as bonded within 1.22 times the sum of their covalent radii plus 0.1 Å, and hollows of different stacking aren't told apart. Wavenumbers are with the slab held still, so by the reduced mass the stretch of a bond to one of its atoms is too low, by up to about half where that atom is much the lighter.", "search": "The learned potential PET-MAD relaxed 112 starts, which were made by docking it at random sites. It then tried 64 changes to the lowest. Another learned potential relaxed 144 more starts. DFT relaxed 3 of the proposed structures.", "known_errors": ["Against 9 binding energies of H, O and small molecules on Ru, Rh and Ir, derived from measurements, the mean absolute error was 0.33 eV (29% of the mean size) in rev-vdW-DF2, 0.49 (43%) in r²SCAN+rVV10, 0.33 (29%) in optB88-vdW and 0.29 (25%) in RPBE. In rev-vdW-DF2, all of them were too strong. RPBE's error is mostly that of NH₃ and two alkanes, which it binds too weakly or not at all. In rev-vdW-DF2, 7 differences between them of over 0.2 eV (0.61 on average) were 25% off, and 100% had the right sign. So rev-vdW-DF2 missed our pass mark (0.2 eV and 25%, with differences under 50% off and 85% right in sign). Trends between faces are barely tested. No measured case had a halogen, a precursor or a large ligand, or was on Mo or a compound.", "A random 75 early fragments were searched again, about three times as hard and from another seed. In rev-vdW-DF2 that found a state over 0.1 eV lower (3% of a mean formation energy) in 6 of them, by at most 0.8 eV. The larger ones among them had had about 50 to 65 starts on PET-MAD, where later ones have 112."], "formation_energy_eV": {"reaction": "3 CH4(g) + H2O(g) → CH3C(CH)O* + 5 H2(g)", "rev-vdW-DF2": 2.21, "r²SCAN+rVV10": 2.41, "optB88-vdW": 2.16, "RPBE": 3.33, "range": "1.17 eV, 46% of their mean size (0.25 eV without RPBE)", "signs": "agree"}, "in_rev-vdW-DF2": {"bonded": "C to 1 Co and 1 Si; O to 1 Si", "bonds_to_the_slab_Å": {"C1–Si(s)": [1.98], "C1–Co(s)": [2.04], "O8–Si(s)": [1.77]}, "own_bonds_Å": {"C1–H2": 1.1, "C1–C3": 1.41, "C3–C4": 1.49, "C4–H5": 1.1, "C4–H6": 1.1, "C4–H7": 1.09, "C3–O8": 1.32}, "bader_charge_e": -1.18, "bader_charges_e": {"C1": -0.7, "H2": 0.04, "C3": 0.65, "C4": 0.03, "H5": 0.04, "H6": 0.04, "H7": 0.03, "O8": -1.31}, "work_function_eV": {"clean": 5.15, "with_it": 4.41}, "d_band_centre_of_the_bonded_atoms_when_clean_eV": -1.26, "largest_move_of_a_slab_atom_Å": 0.08, "poses_and_their_eV_above_it_on_the_structures_mesh": [["C to 1 Co and 1 Si; O to 1 Si", 0.0], ["C to 1 Si; O to 1 Co and 1 Si", 0.39]], "structure_Å": "C1 0.00 0.00 1.28; H2 0.70 0.68 1.79; C3 -0.93 -0.58 2.16; C4 -0.74 -0.64 3.64; H5 -1.56 -0.10 4.14; H6 -0.80 -1.68 3.97; H7 0.22 -0.21 3.94; O8 -2.06 -1.11 1.74; Co(s) -0.63 0.22 -0.65; Si(s) 1.24 -0.95 0.06; Si(s) -2.51 -0.96 0.03"}, "run_times": ["a search for a fragment's poses with the learned potential PET-MAD (116 atoms): 853 s on 16 vCPUs (AMD EPYC).", "relaxations with a learned potential, and not DFT (116 atoms): 28 s on one shared H100.", "rev-vdW-DF2 relaxation of a slab, 4 runs (108 to 116 atoms): 32 to 146 s each on 16 vCPUs (AMD EPYC).", "rev-vdW-DF2 single point on a slab, with a search for lower electronic states, 3 runs (108 to 116 atoms): 19 to 255 s each on 16 vCPUs (AMD EPYC).", "r²SCAN+rVV10 single point on a slab, with a search for lower electronic states, 2 runs (108 to 116 atoms): 115 to 170 s each on 16 vCPUs (AMD EPYC).", "optB88-vdW single point on a slab, with a search for lower electronic states, 2 runs (108 to 116 atoms): 45 to 68 s each on 16 vCPUs (AMD EPYC).", "RPBE single point on a slab, with a search for lower electronic states, 2 runs (108 to 116 atoms): 34 to 40 s each on 16 vCPUs (AMD EPYC).", "rev-vdW-DF2 force constants of an adsorbate by finite differences in the DFT code, 2 runs (116 atoms): 377 to 460 s each on 16 vCPUs (AMD EPYC)."]}